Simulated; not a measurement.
{"formula": "Sr2SnSbP", "space_group": "P2_1/m", "property": "refractive index and optical absorption", "method": {"name": "r²SCAN+rVV10 by independent particles, moved to HSE06's gap, without excitons, local fields, phonons or spin–orbit coupling", "program": "dft", "known_error": "In our tests on 54 crystals with direct gaps over 1.2 eV, it missed the refractive index measured below the gap by 3% on average, while Abbe numbers were about a quarter too high, and absorption near the edge was often only half the measured."}, "notes": ["If p, d or f levels of Sb form a band edge, spin–orbit coupling mixes them, which can brighten a weak or forbidden transition, though not one that parity forbids, and can shrink the spread between polarisations.", "Coordinates of k are in the reciprocal axes of the conventional cell.", "The remaining notes are on the crystal's structure and ground state.", "Without spin–orbit coupling, a narrow gap in r²SCAN+rVV10 of a compound of Sb, Te, Hg or Tl can be too wide as well as too narrow."], "values": {"refractive_index_at_long_wavelengths": 3.14, "electronic_permittivity": 9.83, "refractive_index_at_589_nm": 4.29, "refractive_index_at_589_nm_by_polarisation": {"at 30° from a": 3.45, "at 13° from c": 4.36, "along b": 4.94}, "birefringence_at_long_wavelengths": 0.497, "birefringence_at_589_nm": 1.494, "abbe_number": null, "onset_of_direct_absorption_at_1_per_μm_eV": 1.36, "onset_above_band_gap_eV": 0.48, "onset_of_direct_absorption_at_10_per_μm_eV": 2.04, "direct_absorption_at_589_nm_per_μm": 15, "efficiency_of_an_ideal_solar_cell_0.5_μm_thick_by_direct_absorption_percent": 18.0}, "structure": {"cell": {"a": 7.057, "b": 4.437, "c": 11.071, "beta": 107.01}, "sites": [["Sr", "2e", 0.1554, 0.25, 0.3721], ["Sr", "2e", 0.7778, 0.25, 0.0128], ["Sn", "2e", 0.3347, 0.25, 0.7797], ["Sb", "2e", 0.6598, 0.25, 0.3852], ["P", "2e", 0.9901, 0.25, 0.8208]], "relaxed_in": "r²SCAN+rVV10", "starting_structure": "a calculated one from the Alexandria database"}, "ground_state": {"method": "r²SCAN+rVV10", "program": "dft", "energy_above_hull_meV_per_atom": 66, "magnetic_order": "none"}, "notes_on_the_results": {"notes": ["Every transition is moved up by 0.22 eV, which makes the least direct gap 1.23 eV, as in HSE06. The band gap in HSE06 is 0.88 eV, and without phonons nothing is absorbed between the two.", "The transition across r²SCAN+rVV10's least direct gap, at a point near k = (0.33, 0, −0.08), is weak: its Kane energy 2|p|²/m is 0.26 eV, as a mean over polarisations. The first transition at that point whose mean Kane energy is 1 eV or more lies 0.54 eV higher.", "Some polarisation reaches 1 per μm at 1.25 eV, and at 1.85 eV all of them do, a spread of 0.61 eV. The first polarisation lies nearly perpendicular to the ab plane and the last nearly perpendicular to the bc plane, 72° apart.", "Up to 8 eV, the mean ε₂, smoothed by 0.1 eV, has a peak of 14 at 3.1 eV.", "Light of 589 nm lies above the direct gap, so the index there is the real part of a complex one, which we haven't tested and which can change fast with the wavelength. The mean index doesn't rise from 656 nm to 486, where it is 3.94 and 3.84, so it has no Abbe number.", "Sunlight (AM1.5G) offers 52.1 mA/cm² above the band gap of 0.88 eV, of which a film 500 nm thick on a mirror, with no reflection at its front, absorbs 33.6 by direct transitions. With only the radiative loss of a perfect absorber with that gap, a film's efficiency would be 18.0%. With so indirect a gap a real film also absorbs with a phonon's help, as silicon does, and could be far more efficient.", "Spin–orbit coupling, which is left out, narrows the band gap by 0.06 eV, but hardly changes the least direct one.", "The onsets share the error of HSE06's gap. In our tests on 27 semiconductors to which it gave under 1 eV, HSE06 missed the measured gap by 0.2 eV on average."]}, "run_times": {"this_property": ["HSE06 single point with band energies (10 atoms, 50 k-points, bands at 7 k-points): 24 s on 16 vCPUs (AMD EPYC).", "r²SCAN+rVV10 single point with independent-particle optics (10 atoms, 100 k-points, 50-point k-mesh for the optics, 132 bands, k·p interpolation between the k-points): 80 s on 4 vCPUs (AMD EPYC).", "r²SCAN+rVV10 single point with independent-particle optics (10 atoms, 100 k-points, 1 k-point for the optics, 37 empty bands): 46 s on 4 vCPUs (AMD EPYC).", "Together these used 15 vCPU-minutes."]}}